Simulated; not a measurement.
{"formula": "C15H12N2O2", "space_group": "Cc", "property": "Bader charges", "method": {"name": "r²SCAN+rVV10, with Bader's analysis of the density", "program": "our DFT code", "known_error": "In our tests on over 100 crystals, our DFT code's and VASP's mean charges of an element differed by 0.01 e in the median, and by about 0.3 e at most, in perchlorates, where our DFT code's match a calculation with all the electrons."}, "notes": ["Sites are numbered by element in the order of the structure's list, and are given only where an element's atoms differ by 0.05 e or more.", "A Bader charge is not an oxidation state: in a salt it's usually smaller, and in an alloy it also counts how the atoms share the space.", "Our own script averages the atoms' charges, and gives any maximum of the density on a bond between two like atoms of a non-metal or metalloid to those atoms.", "The remaining notes are on the crystal's structure and ground state.", "In a crystal of molecules, the gap in r²SCAN+rVV10 was typically 35 to 45% narrower than by G₀W₀ in our tests."], "values": {"mean_charges_e": {"C": 0.24, "H": 0.11, "O": -1.16, "N": -1.28}, "charges_of_unlike_sites_e": {"C1": 0.52, "C2": -0.02, "C3": 0.56, "C4": -0.02, "C5": -0.05, "C6": 0.01, "C7": 0.72, "C8": 0.0, "C9": 0.45, "C10": 0.94, "C11": 0.09, "C12": -0.05, "C13": -0.02, "C14": 0.44, "C15": -0.03, "H1": 0.6, "H2": 0.05, "H3": 0.07, "H4": 0.08, "H5": 0.09, "H6": 0.06, "H7": 0.05, "H8": 0.06, "H9": 0.09, "H10": 0.05, "H11": 0.08, "H12": 0.08}, "mean_basin_volumes_Å3": {"C": 10.2, "H": 6.1, "O": 15.2, "N": 19.4}}, "structure": {"cell": {"a": 15.102, "b": 5.817, "c": 15.415, "beta": 117.12}, "sites": [["C", "4a", 0, 0.0482, 0], ["C", "4a", 0.0069, 0.1406, 0.9205], ["C", "4a", 0.0528, 0.1517, 0.5461], ["C", "4a", 0.0664, 0.0315, 0.8851], ["C", "4a", 0.1165, 0.1682, 0.4282], ["C", "4a", 0.1118, 0.2629, 0.5102], ["C", "4a", 0.1702, 0.4679, 0.5526], ["C", "4a", 0.2254, 0.1007, 0.2278], ["C", "4a", 0.2469, 0.2566, 0.171], ["C", "4a", 0.2647, 0.2479, 0.8266], ["C", "4a", 0.2859, 0.0909, 0.7676], ["C", "4a", 0.3326, 0.2216, 0.1587], ["C", "4a", 0.3706, 0.1264, 0.7543], ["C", "4a", 0.3803, 0.1785, 0.4922], ["C", "4a", 0.3937, 0.0326, 0.2005], ["H", "4a", -0.0024, 0.1256, 0.6318], ["H", "4a", 0.0729, 0.1068, 0.824], ["H", "4a", 0.1611, 0.2575, 0.4002], ["H", "4a", 0.1609, 0.1317, 0.2394], ["H", "4a", 0.2031, 0.4561, 0.0088], ["H", "4a", 0.3324, 0.2271, 0.4168], ["H", "4a", 0.3503, 0.3453, 0.1162], ["H", "4a", 0.3356, 0.1476, 0.5297], ["H", "4a", 0.418, 0.2735, 0.7874], ["H", "4a", 0.4233, 0.0246, 0.4956], ["H", "4a", 0.4603, 0.0087, 0.1915], ["H", "4a", 0.4673, 0.2036, 0.3863], ["O", "4a", 0.0429, 0.7684, 0.1236], ["O", "4a", 0.4453, 0.3647, 0.542], ["N", "4a", 0.1835, 0.4443, 0.134], ["N", "4a", 0.2505, 0.3722, 0.8775]], "relaxed_in": "r²SCAN+rVV10", "starting_structure": "a measured one from the Crystallography Open Database"}, "ground_state": {"method": "r²SCAN+rVV10", "program": "our DFT code", "energy_above_hull_meV_per_atom": 265, "magnetic_order": "none"}, "notes_on_the_results": {"notes": ["The basins leave out 2% of the cell, where the density is under 0.001 electrons per bohr³.", "The remaining notes are on the crystal's structure and ground state.", "Its volume ends 6% smaller than in the measured structure from which it began. The calculation leaves out thermal and zero-point expansion."]}, "run_times": {"this_property": ["Our DFT code, r²SCAN+rVV10 single point with Bader charges (62 atoms, 100 k-points): 82 s on 16 vCPUs (Intel Xeon)."]}}